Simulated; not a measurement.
{"formula": "Sc2IrO6", "space_group": "P4_2/mnm", "property": "electronic permittivity and Born charges", "method": {"name": "HSE06 perturbation theory, with the ions held, on the structure from r²SCAN, in its magnetic order and averaged over that order's domains", "program": "dft", "known_error": "In our tests of HSE06 on 15 magnetic insulators, beside four in which it gave no value or didn't finish, the electronic permittivity was typically 6% from the measured one, and no crystal's mean error was much over 10%, except in two compounds of Eu, whose values were 20 and 51% too high, but no tested crystal had a moment on a 4d or 5d metal."}, "notes": ["The indices and the reflectance, at normal incidence, hold well below the gap and above the vibrations, and the polarisability is by Clausius and Mossotti's relation. A single permittivity is a mean over directions, and the single index and the reflectance follow from the mean electronic permittivity. The principal indices are listed lowest first, and the birefringence is their spread.", "Tensors have x along a and y in the plane of a and b, and a Born tensor is that of the atom at its site's listed position, with a row for each direction of the field. An element's sites are numbered in the structure's order.", "The structure's stability wasn't tested in HSE06.", "The remaining notes are on the crystal's structure and ground state.", "The ground state's band edges weren't searched for again with spin–orbit coupling, so its gap with that may be too wide. The ground state's two gaps alone don't show whether spin–orbit coupling has inverted the bands.", "The magnetic orders were compared without spin–orbit coupling, which is strong on Ir, and can change which is lowest.", "r²SCAN can choose the wrong magnetic order, or give one to a crystal that really has none."], "caution": "Some of these results are doubtful; see the notes after them.", "values": {"electronic_permittivity": 6.55, "refractive_index": 2.56, "principal_refractive_indices": [2.554, 2.562, 2.562], "birefringence": 0.008, "reflectance_below_the_gap": 0.192, "electronic_polarisability_Å3_per_formula_unit": 16.3, "electronic_permittivity_tensor": [[6.56, 0, 0], [0, 6.56, 0], [0, 0, 6.52]], "born_charges_e": [{"site": "Sc", "mean": 4.84, "tensor": [[4.68, 0.68, 0], [0.68, 4.68, 0], [0, 0, 5.17]]}, {"site": "Ir", "mean": 7.37, "tensor": [[7.05, 0.78, 0], [0.78, 7.05, 0], [0, 0, 8.02]]}, {"site": "O1", "mean": -2.91, "tensor": [[-3.33, -2.05, 0], [-2.05, -3.33, 0], [0, 0, -2.07]]}, {"site": "O2", "mean": -2.81, "tensor": [[-2.44, -1.17, -0.95], [-1.17, -2.44, -0.95], [-0.66, -0.66, -3.55]]}]}, "structure": {"cell": {"a": 4.741, "c": 9.351}, "sites": [["Sc", "4e", 0, 0, 0.3332], ["Ir", "2a", 0, 0, 0], ["O", "4f", 0.2887, 0.2887, 0], ["O", "8j", 0.3097, 0.3097, 0.3467]], "relaxed_in": "r²SCAN", "starting_structure": "a calculated one from the Alexandria database"}, "ground_state": {"method": "r²SCAN", "program": "dft", "energy_above_hull_meV_per_atom": 47, "magnetic_order": "antiferromagnetic"}, "notes_on_the_results": {"notes": ["Where the gap without exact exchange is narrow or closed, as it is here, HSE06's electronic permittivity can be far off.", "Spin–orbit coupling may invert the bands, and these values, which leave it out, could then be far off.", "The remaining notes are on the crystal's structure and ground state.", "Without a U, the gap in r²SCAN of a compound with moments on an open d shell can be several times too narrow."]}, "run_times": {"this_property": ["HSE06 single point (36 atoms, 24 k-points, spin-polarised): 54 s on 16 vCPUs (AMD EPYC).", "HSE06 DFPT permittivity and Born charges with their ground state (36 atoms, 24 k-points, further k-points of its own for the field's response, spin-polarised): 11 min on 32 vCPUs (AMD EPYC).", "Together these used 6.0 vCPU-hours."]}}